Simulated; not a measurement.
{"formula": "Ca2AsP", "space_group": "P-6m2", "property": "relaxed structure and formation energy", "method": {"name": "r²SCAN+rVV10", "program": "dft"}, "notes": ["A learned potential took the relaxation's first steps, and DFT finished it. No distortion of lower symmetry was looked for, except any that an order of spins or orbitals brings, so the crystal may be unstable against one.", "The hull is built from a list of measured and predicted phases of these elements, in the same method. Most of those were relaxed by a learned potential and then loosely by DFT, which in a few left the potential's cell as it was.", "A label such as Ca1 counts that element's sites, in the structure's order.", "The formation energy is relative to fcc Ca, grey As and black P (measured enthalpies usually start from red P or else from white P, which lies higher)."], "caution": "Some of these results are doubtful; see the notes after them.", "structure": {"cell": {"a": 4.504, "c": 11.401}, "sites": [["Ca", "1a", 0, 0, 0], ["Ca", "1b", 0, 0, 0.5], ["Ca", "2h", "1/3", "2/3", 0.2439], ["As", "2i", "2/3", "1/3", 0.386], ["P", "2i", "2/3", "1/3", 0.1031]], "relaxed_in": "r²SCAN+rVV10", "before_relaxation": {"source": "a calculated one from the Alexandria database", "space_group": "P-6m2", "cell": {"a": 4.536, "c": 11.495}, "sites": [["Ca", "1a", 0, 0, 0], ["Ca", "1b", 0, 0, 0.5], ["Ca", "2h", "1/3", "2/3", 0.2431], ["As", "2i", "2/3", "1/3", 0.3859], ["P", "2i", "2/3", "1/3", 0.1022]]}}, "values": {"formation_energy_eV_per_atom": -1.256, "energy_above_hull_meV_per_atom": 34, "cohesive_energy_eV_per_atom": 4.02, "band_gap_eV": 0.22, "gap_is_direct": true, "least_direct_gap_eV": 0.22, "density_g_per_cm3": 3.09, "volume_Å3_per_atom": 25.03, "magnetic_order": "none", "dimensions_of_bonding": 3, "is_polar": false, "nearest_neighbours_Å": {"P–P": 2.35, "As–As": 2.6, "Ca–P": 2.85, "Ca–As": 2.91}, "neighbours": {"Ca1": "6 P at 2.85 Å", "Ca2": "6 As at 2.91 Å", "Ca3": "3 P at 3.06 Å and 3 As at 3.06 Å [distorted CaP₃As₃ trigonal prism]", "As": "1 As at 2.60 Å and 6 Ca (3 at 2.91 and 3 at 3.06 Å)", "P": "1 P at 2.35 Å and 6 Ca (3 at 2.85 and 3 at 3.06 Å)"}, "shortest_distances_of_other_pairs_Å": {"Ca–Ca": 3.81}, "lowest_mixture_of_other_formulas": [{"formula": "CaAs", "space_group": "P-62m", "share_of_atoms": 0.5, "formation_energy_eV_per_atom": -1.292, "structure_is_from": "the Materials Project"}, {"formula": "CaP", "space_group": "P-62m", "share_of_atoms": 0.5, "formation_energy_eV_per_atom": -1.288, "structure_is_from": "the Materials Project"}], "energy_above_that_mixture_meV_per_atom": 34}, "notes_on_the_results": {"notes": ["With a gap as narrow as this crystal's, r²SCAN+rVV10 can put the wrong valley lowest, as it does in Ge.", "Through its 6 P, Ca1 shares edges with 12 Ca, and corners with 6 Ca (Ca–P–Ca 173°). Through its 6 As, Ca2 shares edges with 12 Ca, and corners with 6 Ca (Ca–As–Ca 175°). Through its 3 As and 3 P, Ca3 shares edges with 12 Ca, and corners with 6 Ca (Ca–P/As–Ca 173 to 175°).", "Another structure of this formula, one from Alexandria in space group P-6m2 too but with its atoms arranged differently, lies 17 meV per atom below the crystal. That structure has a formation energy of −1.273 eV per atom and 24.9 Å³ per atom, and is listed with 8 atoms in its primitive cell. On its own mesh of k-points, that structure's gap is 0.4 eV in r²SCAN+rVV10 (a full calculation, which looks between those k-points, may find it up to 1 eV narrower, or closed).", "No moments survive from a start with parallel spins.", "The band gap is direct, at Γ.", "In r²SCAN+rVV10, a gap as narrow as this crystal's is often half the real one, or less."], "on_the_method": {"known_error": "On compounds with a large volume per atom in our tests, it missed measured formation enthalpies by 0.06 eV per atom and volumes by 1.7% on average. Its competing phases and elements may have used any of our builds. Put on one zero, their energies agreed within 0.13 meV per atom in nine of ten, but about one magnetic run in fifty ended in another state."}}, "run_times": {"relaxation_and_ground_state": ["The learned potential PET-MAD, first guess at the structure, which DFT may not use (8 atoms): 12 s on 4 vCPUs (AMD EPYC).", "r²SCAN+rVV10 single point, 4 runs (8 atoms): from 8 s (108 k-points, light settings) to 17 s (50 k-points, spin-polarised) on 4 vCPUs (Intel Xeon), summing to 51 s.", "r²SCAN+rVV10 relaxation (8 atoms, 147 k-points, 6 steps): 23 s on 4 vCPUs (Intel Xeon).", "r²SCAN+rVV10 single point with band energies, 2 runs (8 atoms, 147 k-points): 9 s (bands at 3 k-points) and 23 s (bands at 71 k-points) on 4 vCPUs (Intel Xeon).", "Together these used 7.9 vCPU-minutes."]}}